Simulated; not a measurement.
{"material": "amorphous In₉₅Ge₅ oxide", "family": "amorphous oxide semiconductors", "design": {"base": "In", "second": "Ge", "second_percent": 5, "third": null, "third_percent": 0, "fourth": null, "fourth_percent": 0}, "nominal_atomic_percent": {"Ge": 1.98, "In": 37.62, "O": 60.4}, "method": "One cell of this glass, which learned potentials quenched from the melt and DFT then relaxed. One cell's values scatter about the glass's. Springs kept the hot anions from pairing. So fast a quench leaves more disorder than a real glass has, and the composition may really crystallise or unmix. VASP then calculated the cells in r²SCAN+rVV10 at one k-point, without spin. A cell counts as relaxed if no force is over 0.15 eV/Å. A learned potential proposes how the ions follow a strain or a field, and directions in which it slides are pinned. That can leave one cell's modulus a fifth too high. The moduli are Voigt's averages, an upper bound. Neighbours are counted within 1.32 times the cation's usual distance to its three nearest anions, and their means are over the cations. The mean bond length averages each kind of bond's median. The formation energy is from the elements' crystals and molecules, whose runs had their own cutoff and k-meshes, with no correction. The electrons' responses are plain r²SCAN's. ε∞ is from our DFT code, by perturbation theory on a 3×3×3 mesh, with the cells as VASP had relaxed them. The ions' part of κ is VASP's, with Born charges from a finite field at one k-point. The spectrum is VASP's, of independent electrons on a 3×3×3 mesh, with the empty bands raised by HSE06's shift. Tauc's line is fitted where α is 30,000 to 200,000 per cm, and no gap is given where it ends well below the cells' lowest transitions. The index is at 633 nm, from our DFT code's ε∞, with that spectrum's dispersion.", "check_against_measurements": {"summary": "Against measurements on dense films and bulk glasses of oxides and oxynitrides, this method's mean error, and its root-mean-square error in a change, were: density 1% low and 5% (45 cases); Young's modulus 18% low and 21% (29 cases); index 1% high and 3% (34 cases); dielectric constant κ 3% low and 37% (76 cases); Tauc gap 13% low and 23% (31 cases, and 1 with no value). Over amorphous materials of all sorts, they were 1% high and 2% for 50 bond lengths, and 1% high and 13% for 53 coordination numbers. No formation energy or thermal conductivity was compared. Those cases had ε∞ from VASP's finite field at one k-point, so the index and κ with our DFT code's ε∞ haven't been compared with measurements.", "properties": {"density": {"bar": "met", "least_change_taken_as_resolved": "12%"}, "Young's modulus": {"bar": "missed, with an error in a change of 21% (23% among films), against a bar of 11% and 64% for predicting no change", "least_change_taken_as_resolved": "26%"}, "refractive index": {"bar": "missed, with an error in a change of 4.1% among films, against a bar of 3.5% and 19% for predicting no change", "least_change_taken_as_resolved": "7%"}, "dielectric constant κ": {"bar": "missed, with an error in a change of 37% (45% among films), against a bar of 15% and 90% for predicting no change", "least_change_taken_as_resolved": "57%"}, "mean bond length": {"bar": "missed, with an error in a change of 2.7% among films, against a bar of 2% and 22% for predicting no change", "least_change_taken_as_resolved": "4%"}, "mean coordination number": {"bar": "missed, with an error in a change of 13% (15% among films), against a bar of 10% and 69% for predicting no change", "least_change_taken_as_resolved": "17%"}}}, "atoms_in_the_cell": {"Ge": 2, "In": 38, "O": 61}, "density_g_per_cm3": 6.828, "youngs_modulus_gpa": 112.03, "mean_coordination": 5.65, "mean_bond_length_angstrom": 2.146, "formation_energy_ev_per_atom": -1.797, "static_dielectric_constant": 16.289, "refractive_index": 2.188, "bulk_modulus_gpa": 115.585, "shear_modulus_gpa": 41.85, "electronic_dielectric_constant": 4.467, "hse06_gap_between_levels_at_gamma_ev": 2.163, "failures": [], "structure_from_the_learned_potential": {"cubic_cell_side_angstrom": 11.033, "positions_angstrom": {"Ge": [[7.841, 5.492, 0.397], [0.983, 10.217, 1.342]], "In": [[5.14, 2.734, 11.0], [4.427, 10.295, 2.049], [6.812, 9.288, 4.855], [5.228, 5.36, 2.225], [2.755, 2.071, 2.298], [4.231, 8.919, 7.571], [9.202, 8.417, 7.678], [10.32, 10.874, 9.713], [7.969, 0.485, 1.951], [0.77, 4.528, 3.539], [2.5, 10.304, 4.598], [3.81, 5.801, 8.19], [10.778, 7.458, 0.991], [10.338, 5.234, 9.402], [5.612, 1.379, 4.459], [4.375, 7.578, 10.834], [8.022, 2.85, 9.524], [7.097, 8.449, 1.598], [1.153, 0.075, 7.221], [3.348, 3.957, 5.367], [6.795, 10.56, 10.062], [2.156, 2.823, 8.617], [8.355, 0.424, 6.824], [1.242, 8.077, 9.143], [10.648, 2.638, 0.543], [8.66, 6.236, 3.394], [6.079, 6.2, 5.498], [5.168, 1.383, 7.603], [3.279, 10.891, 10.174], [10.432, 9.054, 4.472], [1.162, 6.519, 6.144], [8.335, 3.298, 3.549], [10.568, 2.795, 6.688], [10.592, 0.97, 3.766], [2.383, 7.42, 3.198], [9.244, 5.544, 6.332], [6.79, 6.049, 8.698], [2.114, 5.051, 0.496]], "O": [[5.435, 9.342, 0.401], [7.173, 1.715, 8.019], [7.835, 6.905, 7.06], [2.265, 5.723, 4.541], [0.29, 0.547, 0.491], [5.055, 10.676, 8.814], [7.783, 4.938, 4.93], [3.541, 5.677, 10.201], [2.056, 2.955, 4.075], [1.388, 0.339, 2.786], [3.956, 1.067, 0.758], [9.278, 4.037, 7.976], [0.868, 3.786, 9.942], [4.69, 2.457, 5.933], [5.556, 5.146, 7.262], [9.856, 4.584, 3.01], [8.729, 9.514, 5.917], [6.837, 2.003, 3.001], [10.179, 0.942, 7.659], [5.252, 7.442, 8.873], [3.716, 6.727, 1.667], [3.9, 0.717, 3.558], [7.3, 4.775, 2.032], [6.42, 0.108, 5.89], [0.192, 9.16, 10.849], [4.154, 2.458, 9.148], [6.991, 7.52, 3.62], [0.05, 9.455, 8.124], [3.14, 10.48, 6.615], [8.82, 6.97, 1.411], [6.422, 10.178, 2.914], [4.923, 4.992, 4.252], [0.498, 10.814, 5.23], [0.687, 6.481, 10.402], [1.7, 0.71, 9.178], [2.532, 4.53, 7.237], [3.679, 9.003, 3.517], [9.931, 7.063, 4.84], [9.296, 2.041, 5.149], [9.506, 1.961, 2.242], [1.252, 3.409, 1.573], [8.455, 6.41, 9.885], [2.641, 9.787, 0.918], [6.318, 6.66, 0.636], [3.125, 8.887, 9.527], [1.371, 8.304, 4.947], [8.374, 10.051, 8.738], [0.46, 8.86, 2.431], [1.05, 6.148, 2.062], [8.146, 9.966, 0.564], [10.647, 6.724, 7.736], [4.049, 3.785, 1.398], [6.682, 4.368, 10.24], [9.263, 10.418, 3.353], [5.426, 8.17, 5.975], [2.541, 7.368, 7.51], [9.459, 1.643, 10.226], [1.49, 2.128, 6.783], [11.024, 4.634, 5.722], [9.252, 4.301, 0.028], [6.798, 1.467, 10.976]]}}, "structure_relaxed_by_dft": {"cubic_cell_side_angstrom": 11.008, "positions_angstrom": {"Ge": [[7.824, 5.48, 0.398], [0.982, 10.194, 1.34]], "In": [[5.128, 2.74, 10.98], [4.428, 10.275, 2.048], [6.786, 9.265, 4.834], [5.217, 5.36, 2.231], [2.747, 2.068, 2.295], [4.226, 8.893, 7.556], [9.17, 8.398, 7.645], [10.264, 10.832, 9.703], [7.962, 0.503, 1.911], [0.759, 4.516, 3.53], [2.505, 10.283, 4.595], [3.803, 5.776, 8.171], [10.757, 7.435, 0.995], [10.317, 5.226, 9.383], [5.599, 1.391, 4.441], [4.366, 7.559, 10.812], [7.996, 2.833, 9.491], [7.096, 8.441, 1.577], [1.146, 0.075, 7.214], [3.324, 3.937, 5.356], [6.779, 10.536, 10.026], [2.159, 2.817, 8.599], [8.34, 0.438, 6.779], [1.238, 8.054, 9.113], [10.628, 2.636, 0.533], [8.628, 6.226, 3.389], [6.062, 6.182, 5.487], [5.139, 1.359, 7.574], [3.277, 10.856, 10.159], [10.408, 9.036, 4.456], [1.17, 6.494, 6.134], [8.307, 3.291, 3.545], [10.551, 2.787, 6.683], [10.584, 0.983, 3.757], [2.383, 7.408, 3.199], [9.22, 5.525, 6.321], [6.781, 6.033, 8.677], [2.122, 5.045, 0.51]], "O": [[5.428, 9.332, 0.386], [7.145, 1.7, 7.992], [7.807, 6.89, 7.034], [2.266, 5.701, 4.527], [0.316, 0.561, 0.479], [5.039, 10.642, 8.79], [7.758, 4.918, 4.927], [3.544, 5.647, 10.178], [2.021, 2.926, 4.073], [1.396, 0.335, 2.784], [3.942, 1.073, 0.756], [9.243, 4.025, 7.965], [0.857, 3.771, 9.914], [4.669, 2.451, 5.919], [5.546, 5.119, 7.245], [9.824, 4.579, 3.005], [8.706, 9.495, 5.883], [6.815, 2.003, 2.974], [10.152, 0.948, 7.662], [5.249, 7.425, 8.855], [3.691, 6.707, 1.656], [3.891, 0.715, 3.555], [7.281, 4.76, 2.033], [6.392, 0.106, 5.869], [0.191, 9.14, 10.829], [4.161, 2.472, 9.119], [6.95, 7.495, 3.6], [0.037, 9.429, 8.106], [3.143, 10.466, 6.611], [8.798, 6.962, 1.407], [6.428, 10.158, 2.891], [4.905, 4.974, 4.245], [0.489, 10.789, 5.227], [0.698, 6.463, 10.383], [1.718, 0.716, 9.153], [2.501, 4.526, 7.221], [3.697, 8.977, 3.52], [9.901, 7.046, 4.833], [9.26, 2.023, 5.15], [9.496, 1.973, 2.241], [1.251, 3.406, 1.571], [8.444, 6.416, 9.86], [2.647, 9.743, 0.928], [6.3, 6.653, 0.632], [3.113, 8.858, 9.508], [1.372, 8.284, 4.946], [8.34, 10.025, 8.698], [0.46, 8.835, 2.435], [1.044, 6.136, 2.069], [8.159, 9.943, 0.534], [10.624, 6.707, 7.723], [4.035, 3.779, 1.411], [6.667, 4.36, 10.219], [9.254, 10.406, 3.317], [5.411, 8.15, 5.963], [2.544, 7.35, 7.489], [9.404, 1.616, 10.236], [1.5, 2.121, 6.759], [10.999, 4.616, 5.71], [9.241, 4.3, 0.032], [6.773, 1.454, 10.964]]}}, "run_times": ["melt and quench on the learned potential PET-MAD-S 1.6, 6 runs (101 atoms): 2,696 to 5,294 s each on 16 vCPUs (AMD EPYC, Intel Xeon).", "r²SCAN response to a field in our DFT code, 3 runs (101 atoms): 30 to 37 s each on one H100."]}